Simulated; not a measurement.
{"formula": "YFeAl3", "space_group": "Pnma", "property": "magnetic ground state among collinear orders", "method": {"name": "r²SCAN", "program": "dft", "known_error": "On metals of V to Ni other than oxides and halides in our tests, it told rightly whether a magnet has a net moment or is an antiferromagnet in 82 of 96, made strong magnets' net moments 14% too large on average, and gave moments to 13 of 22 that have no magnetic order. Its competing phases and elements may have used any of our builds. Put on one zero, their energies agreed within 0.13 meV per atom in nine of ten, but about one magnetic run in fifty ended in another state."}, "notes": ["The moments are spins alone, and a site's is that within a sphere whose radius is about 0.4 of its atom's shortest bond.", "A label such as Al3 counts that element's sites, in the structure's order.", "r²SCAN puts the magnetic metals Cr, Fe and Co too low in energy beside many of their compounds, so one that has been made can seem unstable, most of all where that element is among its competing phases.", "Plain r²SCAN's moments in the antiferromagnetic metals that we tested were about right where the measured ones are large, but 1 to 2 μB too high where those are about 2 μB or less. Plain r²SCAN also gives moments, small or large, to many metals that have no magnetic order."], "caution": "Some of these results are doubtful; see the notes after them.", "values": {"magnetic_order": "antiferromagnetic", "kind_of_order_is_decided_in_this_method": true, "net_moment_μB_per_formula_unit": 0.0, "site_moments_μB": {"Fe": [1.99, -1.99], "Al3": [0.03, -0.03]}, "list_of_orders": [{"order": "the ground state's order (spins opposed in none of the Fe–Fe pairs at 3.98 Å, all at 4.21 Å and none at 4.77 Å)", "energy_meV_per_magnetic_atom": -49}, {"order": "spins opposed in none of the Fe–Fe pairs at 3.98 Å, all at 4.21 Å and half at 4.77 Å", "energy_meV_per_magnetic_atom": -19.0}, {"order": "spins opposed in all of the Fe–Fe pairs at 3.98 Å, half at 4.21 Å and none at 4.77 Å", "energy_meV_per_magnetic_atom": -5.0}, {"order": "spins opposed in none of the Fe–Fe pairs at 3.98 Å, half at 4.21 Å and half at 4.77 Å", "energy_meV_per_magnetic_atom": -1.7}, {"order": "parallel spins", "energy_meV_per_magnetic_atom": 0}]}, "structure": {"cell": {"a": 8.284, "b": 3.973, "c": 10.881}, "sites": [["Y", "4c", 0.1885, 0.25, 0.0089], ["Fe", "4c", 0.1248, 0.25, 0.3588], ["Al", "4c", 0.0494, 0.25, 0.5821], ["Al", "4c", 0.3484, 0.25, 0.7227], ["Al", "4c", 0.3957, 0.25, 0.2769]], "relaxed_in": "r²SCAN", "starting_structure": "a calculated one from the Alexandria database"}, "ground_state": {"method": "r²SCAN", "program": "dft", "energy_above_hull_meV_per_atom": 88}, "notes_on_the_results": {"notes": ["By their coarse meshes of k-points, the list's energies can be several meV off.", "Spins are parallel out to 3.97 Å, and opposed in all of the Fe–Fe pairs at 4.20 Å and in none at 4.77 Å. The spins form alternating (100) layers, 2.1 Å apart.", "This is the lowest state found from 16 collinear starts. The list's distances and energies, per Fe, are from rougher runs with fewer k-points, on the structure relaxed from parallel spins. With the two compared states relaxed and with the full k-points, this state lies 49 meV per Fe below parallel spins. The list leaves out further states, from +5.2 up."]}}